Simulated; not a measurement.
{"formula": "Pd3Se", "space_group": "Cmcm", "property": "surface energy and work function", "of": {"face": "(1 1 0)", "termination": "Pd, with Se at 0.67 Å beneath it as cut"}, "method": {"name": "r²SCAN on a slab", "program": "dft", "known_error": "In our r²SCAN tests, work functions were 0.2 eV too low on average and up to 0.7 (37 faces of 16 crystals), and five elements' mean surface energies within 21% of measurement; compounds' are untested."}, "notes": ["The surface stress is rough: in our test on one face of a metal, it went from 0.8 to 1.9 N/m with the mesh and the thickness.", "The cut parts a slightly buckled plane of atoms, and a face that ends in the whole plane can have very different values.", "The cut breaks 27.1 Pd–Pd (2.82 to 3.04 Å) and 6.8 Pd–Se (2.46 Å) bonds per nm², for the two new faces together.", "The slab is bare and stoichiometric. A learned potential (PET-OMat) chose its cut and starting positions, from which r²SCAN relaxed it. A reconstruction may have been missed, and no other thickness was tried."], "values": {"surface_energy_J_per_m2": 1.07, "work_function_eV": 4.86, "tensile_surface_stress_averaged_over_directions_N_per_m": 0.9, "outer_atoms_move_out_from_slab_middle_A": {"Pd": -0.26}}, "structure": {"cell": {"a": 7.689, "b": 5.586, "c": 6.205}, "sites": [["Pd", "4a", 0, 0, 0], ["Pd", "8g", 0.1978, 0.3225, 0.25], ["Se", "4c", 0, 0.6691, 0.25]], "relaxed_in": "r²SCAN", "starting_structure": "a calculated one from the Alexandria database", "slab": {"atoms": 24, "thickness_A": 13.6, "surface_cell": {"a": 4.75, "b": 6.2, "gamma": 90.0}}}, "ground_state": {"method": "r²SCAN", "program": "dft", "energy_above_hull_meV_per_atom": 20, "magnetic_order": "none"}, "run_times": {"this_property": ["The learned potential PET-OMat, first guess at the structure, which DFT may not use (8 atoms): 11 s on 4 vCPUs (AMD EPYC).", "The learned potential PET-OMat, screening and relaxations of candidate slabs, 3 runs (at most 112 atoms): from 72 s (1 face) to 8.2 min (15 faces) on 16 vCPUs (AMD EPYC), summing to 11 min.", "r²SCAN relaxation in a fixed cell, 4 runs (cell with vacuum): from 32 s (24 atoms, 48 k-points, 4 steps) to 2.1 min (48 atoms, 32 k-points, 5 steps) on 16 vCPUs (AMD EPYC), summing to 5.8 min.", "r²SCAN single point, 8 runs: from 14 s (8 atoms, 1,584 k-points) to 1.9 min (48 atoms, 72 k-points, cell with vacuum) on 16 vCPUs (AMD EPYC), summing to 6.8 min.", "Together these used 6.3 vCPU-hours.", "These runs were for 4 cuts of its faces together."]}}